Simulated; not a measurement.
{"formula": "CrAs3", "space_group": "Im-3", "property": "Bader charges", "method": {"name": "r²SCAN, with Bader's analysis of the density", "program": "our DFT code", "known_error": "In our tests on over 100 crystals, our DFT code's and VASP's mean charges of an element differed by 0.01 e in the median, and by about 0.3 e at most, in perchlorates, where our DFT code's match a calculation with all the electrons."}, "notes": ["A Bader charge is not an oxidation state: in a salt it's usually smaller, and in an alloy it also counts how the atoms share the space.", "Our own script averages the atoms' charges, and gives any maximum of the density on a bond between two like atoms of a non-metal or metalloid to those atoms.", "Electrons between the atoms, as in an electride, count as an atom's unless the density has a maximum there.", "The remaining notes are on the crystal's structure and ground state.", "r²SCAN puts the magnetic metals Cr, Fe and Co too low in energy beside many of their compounds, so one that has been made can seem unstable, most of all where that element is among its competing phases.", "r²SCAN can give a metal moments that are too large, or that the real one lacks, and can choose the wrong order."], "values": {"mean_charges_e": {"Cr": 1.01, "As": -0.34}, "mean_basin_volumes_Å3": {"Cr": 11.8, "As": 23.0}}, "structure": {"cell": {"a": 8.664}, "sites": [["Cr", "8c", 0.25, 0.25, 0.25], ["As", "24g", 0, 0.1416, 0.3537]], "relaxed_in": "r²SCAN", "starting_structure": "a calculated one, made by putting other elements into a structure from the Materials Project or the Crystallography Open Database and relaxing it with the learned potential PET-OMat"}, "ground_state": {"method": "r²SCAN", "program": "our DFT code", "energy_above_hull_meV_per_atom": 1, "magnetic_order": "ferromagnetic"}, "run_times": {"this_property": ["Our DFT code, r²SCAN single point with Bader charges (16 atoms, 256 k-points, spin-polarised): 24 s on 16 vCPUs (AMD EPYC)."]}}